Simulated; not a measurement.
{"material": "TaMoN on Si(001)", "family": "metallic compounds on silicon and germanium", "design": {"semiconductor": "Si", "face": "(001)", "contact": "TaMoN"}, "name": "TaMoN on Si(001)", "semiconductor": "Si", "semiconductor_face": "(001)", "contact": "TaMoN", "contact_structure": "relaxed from COD 1525430", "contact_space_group": "P4/nmm", "spin": "none, so any magnetic order is left out", "terminating_element": null, "segregated_element": null, "method": "Periodic cells of alternating semiconductor and contact, each with two interfaces and its own orientation of the contact, which takes the strain. The learned potential PET-MAD chose each cell's endings and arrangement. Our DFT code then relaxed all but the semiconductor's middle in r²SCAN (PAW, 480 eV). A barrier joins r²SCAN's Fermi level to the bulk's HSE06 band edges through the electrostatic potential in that middle, with spin–orbit coupling in the valence edge. It and the interface energy are means of the cell's two interfaces. The interface energy is against the bulk semiconductor and the strained contact, whose strain energy is the learned potential's, at the chemical potentials given, and against the pure element for any added atoms. A relaxation has settled once its forces are under 0.12 eV/Å and the next step promises under 0.03 eV, or once they are under 0.35 eV/Å and two steps have gained under 0.03 eV.", "check_against_measurements": {"summary": "This method failed its comparison with measurements on such contacts. Against published barriers of 12 compound contacts on Si and Ge, half of them sputtered nitrides and most with one reading, it was 0.30 eV off (root mean square). The difference between two contacts was 0.36 eV off, which is worse than the 0.26 eV of predicting none, and had the right sign in only 7 of 18 pairs that differ by 0.2 eV or more. Three of the nitrides, including the worst miss, had an amorphous layer at the interface, which the calculation lacks, but it fails without them too. SiGe and interface energies are unchecked. So these values are this method's, and aren't known to be a real contact's.", "properties": {}}, "notes": ["with one cell, the barrier is that of the arrangement found, and another search could give a different one", "every interface is clean and at 0 K; the search lets the outer 3 to 4 Å of each crystal mix, which for a reactive metal can take up most or all of the contact, as that may be only 11 Å thick", "the search is short and can miss the lowest arrangement, and the barriers have no image lowering or band bending", "the k-mesh is shifted to leave out the zone's centre, so states at a band's very edge aren't sampled; a negative barrier means that the Fermi level lies in the band, and its size is rough", "VASP supplied the band edges' small steps from the k-mesh to the true extrema, and the spin–orbit shift"], "electron_barrier_eV": 0.5, "hole_barrier_eV": 0.62, "hse06_band_gap_eV": 1.12, "interface_energy_J_per_m2": 0.74, "values_are": "means over the cells", "cells_without_a_result": 0, "barrier_standard_error_eV": 0.14, "barrier_standard_error_is": "from the 0.14 eV by which such a contact's cells usually scatter", "chemical_potentials_against_the_elements_eV": {"Si": 0.0, "Ta": -0.89, "Mo": -0.89, "N": -0.89}, "cells": [{"contact_face": "(001)", "contact_strains_percent": [-1.2, -1.2], "area_angstrom2": 74.0, "formula": "Mo32N49Si81Ta48", "electron_barrier_eV": 0.5, "hole_barrier_eV": 0.62, "interface_energy_J_per_m2": 0.74, "k_mesh": [4, 4, 1], "largest_force_eV_per_angstrom": 0.105, "relaxation_settled": true, "thickest_mixed_layer_angstrom": 0.1, "contact_atoms": 129, "contact_atoms_over_3.6_angstrom_from_the_semiconductors": 97, "structure_from_the_learned_potential": {"lattice_angstrom": [[3.846, 7.693, 0.0], [-7.693, 3.846, 0.0], [4.203, 0.741, 43.182]], "species": ["Ta", "Ta", "Ta", "Ta", "Ta", "Ta", "Ta", "Ta", "N", "N", "N", "N", "N", "N", "N", "N", "N", "N", "N", "N", "N", "N", "N", "N", "Ta", "Ta", "Ta", "Ta", "Ta", "Ta", "Ta", "Ta", "Ta", "Si", "Si", "Si", "Si", "Si", "Si", "Si", "Si", "Si", "Si", "Si", "Si", "Si", "Si", "Si", "Si", "Si", "Si", "Si", "Si", "Si", "Si", "Si", "Si", "Si", "Si", "Si", "Si", "Si", "Si", "Si", "Si", "Si", "Si", "Si", "Si", "Si", "Si", "Si", "Si", "Si", "Si", "Si", "Si", "Si", "Si", "Si", "Si", "Si", "Si", "Si", "Si", "Si", "Si", "Si", "Si", "Si", "Si", "Si", "Si", "Si", "Si", "Si", "Si", "Si", "Si", "Si", "Si", "Si", "Si", "Si", "Si", "Si", "Si", "Si", "Si", "Si", "Si", "Si", "Si", "N", "Si", "Ta", "N", "Ta", "Ta", "Ta", "Ta", "Ta", "Ta", "N", "N", "N", "N", "N", "N", "N", "N", "N", "N", "N", "N", "N", "N", "N", "Ta", "Ta", "Ta", "Ta", "Ta", "Ta", "Ta", "Ta", "Mo", "Mo", "Mo", "Mo", "Mo", "Mo", "Mo", "Mo", "Mo", "Mo", "Mo", "Mo", "Mo", "Mo", "Mo", "Mo", "Ta", "Ta", "Ta", "Ta", "Ta", "Ta", "Ta", "Ta", "N", "N", "N", "N", "N", "N", "N", "N", "N", "N", "N", "N", "N", "N", "N", "N", "Ta", "Ta", "Ta", "Ta", "Ta", "Ta", "Ta", "Ta", "Mo", "Mo", "Mo", "Mo", "Mo", "Mo", "Mo", "Mo", "Mo", "Mo", "Mo", "Mo", "Mo", "Mo", "Mo", "Mo"], "cartesian_positions_angstrom": [[-0.333, 9.661, -15.159], [3.524, 7.741, -15.12], [-5.114, 4.853, -15.107], [-3.18, 8.686, -15.11], [1.643, 3.906, -15.095], [-2.216, 5.818, -15.085], [-1.28, 2.969, -15.078], [0.663, 6.786, -15.077], [-1.257, 7.729, -14.819], [-0.275, 4.862, -14.786], [-4.148, 6.768, -14.794], [-2.254, 10.634, -14.805], [0.647, 2.0, -14.779], [-3.2, 3.896, -14.781], [2.588, 5.813, -14.754], [1.608, 8.736, -14.76], [-0.359, 9.639, -13.017], [3.514, 7.766, -12.925], [-3.143, 8.676, -12.939], [-5.142, 4.828, -12.907], [0.713, 6.792, -12.86], [-2.186, 5.803, -12.853], [-1.304, 2.989, -12.796], [1.666, 3.909, -12.73], [1.595, 8.739, -12.615], [-2.232, 10.583, -12.593], [-0.318, 4.858, -12.565], [-4.077, 6.729, -12.527], [0.634, 1.957, -12.501], [-3.291, 3.863, -12.302], [2.665, 5.843, -12.285], [-1.202, 7.735, -12.163], [-5.851, 7.569, -10.459], [-3.807, 1.979, -10.417], [-3.526, 10.763, -10.241], [-3.177, 7.776, -10.288], [-0.224, 5.837, -10.197], [-3.883, 5.395, -10.14], [0.02, 1.656, -10.017], [1.978, 6.081, -9.332], [-1.858, 9.691, -8.902], [-1.993, 1.932, -8.833], [-2.005, 5.775, -8.719], [-5.732, 5.636, -8.663], [1.952, 3.94, -7.639], [1.905, 7.674, -7.534], [-1.945, 7.767, -7.481], [-1.927, 3.82, -7.434], [-5.728, 3.758, -7.321], [0.001, 7.684, -6.138], [-3.8, 3.84, -6.048], [-3.877, 7.727, -6.163], [-7.73, 3.83, -6.116], [0.049, 3.857, -6.168], [0.0, 9.616, -4.76], [-3.846, 5.77, -4.76], [-3.846, 9.616, -4.76], [0.0, 1.923, -4.76], [0.0, 5.77, -4.76], [1.923, 5.77, -3.4], [-1.923, 1.923, -3.4], [-1.923, 5.77, -3.4], [-1.923, 9.616, -3.4], [-5.77, 5.77, -3.4], [1.923, 7.693, -2.04], [-1.923, 3.846, -2.04], [-1.923, 7.693, -2.04], [-5.77, 3.846, -2.04], [-5.77, 7.693, -2.04], [-3.846, 7.693, -0.68], [-7.693, 3.846, -0.68], [0.0, 3.846, -0.68], [0.0, 7.693, -0.68], [-3.846, 3.846, -0.68], [-3.846, 9.616, 0.68], [0.0, 1.923, 0.68], [0.0, 5.77, 0.68], [0.0, 9.616, 0.68], [-3.846, 5.77, 0.68], [-1.923, 5.77, 2.04], [-1.923, 9.616, 2.04], [-5.77, 5.77, 2.04], [1.923, 5.77, 2.04], [-1.923, 1.923, 2.04], [-1.923, 7.693, 3.4], [-5.77, 3.846, 3.4], [-5.77, 7.693, 3.4], [1.923, 7.693, 3.4], [-1.923, 3.846, 3.4], [0.0, 3.846, 4.76], [0.0, 7.693, 4.76], [-3.846, 3.846, 4.76], [-3.846, 7.693, 4.76], [-3.846, 11.539, 4.76], [0.043, 5.786, 6.15], [-0.1, 9.61, 6.109], [-3.798, 5.773, 6.157], [-3.889, 9.621, 6.138], [0.046, 1.906, 6.068], [-1.936, 1.926, 7.276], [-5.755, 5.697, 7.488], [-1.838, 5.867, 7.542], [-2.031, 9.586, 7.555], [1.938, 5.768, 7.591], [-1.806, 3.816, 8.614], [1.794, 7.844, 8.792], [-5.675, 7.587, 8.856], [-5.71, 3.784, 8.947], [-1.968, 7.737, 9.069], [0.004, 3.387, 9.987], [0.01, 8.756, 9.99], [-3.617, 3.517, 9.979], [-3.86, 6.912, 10.223], [-6.765, 3.834, 10.346], [-0.535, 0.952, 10.386], [-1.879, 8.332, 11.942], [-0.919, 0.864, 12.168], [-3.771, 4.77, 12.237], [-2.981, 1.759, 12.316], [-6.667, 3.551, 12.317], [0.048, 2.809, 12.473], [-4.794, 7.65, 12.513], [-0.801, 5.575, 12.595], [-3.66, 9.387, 12.608], [-4.846, 2.663, 12.604], [-5.739, 5.604, 12.637], [1.083, 4.702, 12.676], [-0.07, 7.543, 12.71], [-1.914, 3.668, 12.692], [-2.762, 6.581, 12.776], [-2.831, 1.729, 14.557], [-3.807, 4.63, 14.564], [-6.708, 3.686, 14.595], [-4.731, 7.506, 14.622], [-0.898, 5.564, 14.626], [0.035, 2.7, 14.628], [-1.875, 8.48, 14.668], [1.986, 6.576, 14.677], [-3.783, 9.458, 14.847], [0.051, 7.528, 14.86], [1.066, 4.682, 14.881], [-5.72, 5.579, 14.875], [-4.783, 2.696, 14.885], [-0.94, 0.747, 14.92], [-1.911, 3.65, 14.91], [-2.809, 6.567, 14.956], [0.048, 2.71, 16.787], [-6.683, 3.669, 16.786], [-3.808, 4.628, 16.787], [-2.848, 1.745, 16.792], [1.976, 6.56, 16.846], [-4.755, 7.522, 16.797], [-1.874, 8.488, 16.831], [-0.906, 5.597, 16.798], [-5.725, 5.592, 18.319], [-4.761, 2.714, 18.328], [-1.877, 3.666, 18.318], [-0.911, 0.792, 18.327], [-3.797, 9.444, 18.339], [-2.84, 6.553, 18.328], [0.05, 7.52, 18.337], [1.01, 4.627, 18.329], [0.052, 2.714, 20.177], [-6.678, 3.677, 20.18], [-3.793, 4.638, 20.173], [-2.832, 1.754, 20.177], [1.976, 6.56, 20.184], [-4.755, 7.519, 20.181], [-1.871, 8.482, 20.184], [-0.911, 5.596, 20.177], [-5.716, 5.598, 20.52], [-4.755, 2.714, 20.524], [-1.871, 3.675, 20.519], [-0.909, 0.79, 20.523], [-3.793, 9.444, 20.529], [-2.832, 6.559, 20.526], [0.052, 7.521, 20.529], [1.015, 4.636, 20.524], [0.051, 2.715, 22.469], [-6.679, 3.677, 22.474], [-3.794, 4.638, 22.474], [-2.832, 1.753, 22.471], [1.976, 6.561, 22.473], [-4.756, 7.522, 22.476], [-1.871, 8.484, 22.478], [-0.91, 5.598, 22.474], [-5.718, 5.6, 22.814], [-4.755, 2.716, 22.814], [-1.872, 3.677, 22.812], [-0.909, 0.793, 22.811], [-3.794, 9.446, 22.813], [-2.833, 6.56, 22.815], [0.051, 7.522, 22.812], [1.012, 4.637, 22.813], [0.049, 2.713, 24.67], [-6.681, 3.671, 24.673], [-3.803, 4.638, 24.678], [-2.843, 1.749, 24.67], [1.97, 6.555, 24.672], [-4.759, 7.522, 24.677], [-1.878, 8.482, 24.678], [-0.917, 5.601, 24.674], [-5.726, 5.597, 26.205], [-4.762, 2.71, 26.206], [-1.883, 3.673, 26.182], [-0.913, 0.778, 26.176], [-3.798, 9.447, 26.202], [-2.841, 6.563, 26.208], [0.05, 7.515, 26.198], [1.008, 4.639, 26.194]]}, "structure_relaxed_in_r2scan": {"lattice_angstrom": [[3.846, 7.693, 0.0], [-7.693, 3.846, 0.0], [4.235, 0.706, 43.056]], "species": ["Ta", "Ta", "Ta", "Ta", "Ta", "Ta", "Ta", "Ta", "N", "N", "N", "N", "N", "N", "N", "N", "N", "N", "N", "N", "N", "N", "N", "N", "Ta", "Ta", "Ta", "Ta", "Ta", "Ta", "Ta", "Ta", "Ta", "Si", "Si", "Si", "Si", "Si", "Si", "Si", "Si", "Si", "Si", "Si", "Si", "Si", "Si", "Si", "Si", "Si", "Si", "Si", "Si", "Si", "Si", "Si", "Si", "Si", "Si", "Si", "Si", "Si", "Si", "Si", "Si", "Si", "Si", "Si", "Si", "Si", "Si", "Si", "Si", "Si", "Si", "Si", "Si", "Si", "Si", "Si", "Si", "Si", "Si", "Si", "Si", "Si", "Si", "Si", "Si", "Si", "Si", "Si", "Si", "Si", "Si", "Si", "Si", "Si", "Si", "Si", "Si", "Si", "Si", "Si", "Si", "Si", "Si", "Si", "Si", "Si", "Si", "Si", "Si", "N", "Si", "Ta", "N", "Ta", "Ta", "Ta", "Ta", "Ta", "Ta", "N", "N", "N", "N", "N", "N", "N", "N", "N", "N", "N", "N", "N", "N", "N", "Ta", "Ta", "Ta", "Ta", "Ta", "Ta", "Ta", "Ta", "Mo", "Mo", "Mo", "Mo", "Mo", "Mo", "Mo", "Mo", "Mo", "Mo", "Mo", "Mo", "Mo", "Mo", "Mo", "Mo", "Ta", "Ta", "Ta", "Ta", "Ta", "Ta", "Ta", "Ta", "N", "N", "N", "N", "N", "N", "N", "N", "N", "N", "N", "N", "N", "N", "N", "N", "Ta", "Ta", "Ta", "Ta", "Ta", "Ta", "Ta", "Ta", "Mo", "Mo", "Mo", "Mo", "Mo", "Mo", "Mo", "Mo", "Mo", "Mo", "Mo", "Mo", "Mo", "Mo", "Mo", "Mo"], "cartesian_positions_angstrom": [[-0.226, 9.63, -15.055], [3.547, 7.738, -15.028], [-5.064, 4.834, -15.058], [-3.138, 8.692, -15.057], [1.682, 3.902, -15.037], [-2.186, 5.807, -15.03], [-1.259, 2.903, -15.008], [0.725, 6.817, -14.985], [-1.224, 7.723, -14.723], [-0.253, 4.843, -14.71], [-4.112, 6.766, -14.729], [-2.184, 10.618, -14.746], [0.7, 1.977, -14.741], [-3.15, 3.886, -14.706], [2.626, 5.809, -14.674], [1.671, 8.701, -14.819], [-0.22, 9.592, -12.933], [3.556, 7.765, -12.85], [-3.134, 8.703, -12.882], [-5.11, 4.812, -12.843], [0.774, 6.867, -12.751], [-2.159, 5.778, -12.811], [-1.292, 2.902, -12.705], [1.683, 3.927, -12.714], [1.615, 8.778, -11.781], [-2.182, 10.569, -12.463], [-0.29, 4.849, -12.454], [-4.069, 6.756, -12.446], [0.651, 1.977, -12.459], [-3.253, 3.824, -12.296], [2.663, 5.921, -12.292], [-1.19, 7.752, -12.196], [-5.873, 7.594, -10.44], [-4.339, 2.076, -10.533], [-3.542, 10.737, -10.169], [-3.12, 7.685, -10.226], [-0.185, 5.867, -10.152], [-3.852, 5.355, -10.148], [0.103, 1.588, -9.982], [2.011, 6.078, -9.283], [-1.946, 9.689, -8.7], [-2.033, 1.831, -9.062], [-1.996, 5.817, -8.717], [-5.622, 5.703, -8.607], [1.962, 4.007, -7.604], [1.906, 7.713, -7.555], [-1.933, 7.748, -7.372], [-1.963, 3.758, -7.569], [-5.753, 3.828, -7.264], [0.031, 7.684, -6.109], [-3.776, 3.837, -6.07], [-3.893, 7.722, -6.127], [-7.759, 3.85, -6.096], [0.01, 3.842, -6.209], [0.0, 9.616, -4.76], [-3.846, 5.77, -4.76], [-3.846, 9.616, -4.76], [0.0, 1.923, -4.76], [0.0, 5.77, -4.76], [1.923, 5.77, -3.4], [-1.923, 1.923, -3.4], [-1.923, 5.77, -3.4], [-1.923, 9.616, -3.4], [-5.77, 5.77, -3.4], [1.923, 7.693, -2.04], [-1.923, 3.846, -2.04], [-1.923, 7.693, -2.04], [-5.77, 3.846, -2.04], [-5.77, 7.693, -2.04], [-3.846, 7.693, -0.68], [-7.693, 3.846, -0.68], [0.0, 3.846, -0.68], [0.0, 7.693, -0.68], [-3.846, 3.846, -0.68], [-3.846, 9.616, 0.68], [0.0, 1.923, 0.68], [0.0, 5.77, 0.68], [0.0, 9.616, 0.68], [-3.846, 5.77, 0.68], [-1.923, 5.77, 2.04], [-1.923, 9.616, 2.04], [-5.77, 5.77, 2.04], [1.923, 5.77, 2.04], [-1.923, 1.923, 2.04], [-1.923, 7.693, 3.4], [-5.77, 3.846, 3.4], [-5.77, 7.693, 3.4], [1.923, 7.693, 3.4], [-1.923, 3.846, 3.4], [0.0, 3.846, 4.76], [0.0, 7.693, 4.76], [-3.846, 3.846, 4.76], [-3.846, 7.693, 4.76], [-3.846, 11.539, 4.76], [0.049, 5.781, 6.144], [-0.094, 9.614, 6.111], [-3.823, 5.778, 6.159], [-3.883, 9.62, 6.137], [0.066, 1.912, 6.059], [-1.91, 1.919, 7.255], [-5.771, 5.742, 7.517], [-1.851, 5.873, 7.5], [-2.028, 9.602, 7.554], [1.941, 5.753, 7.594], [-1.836, 3.823, 8.573], [1.836, 7.842, 8.77], [-5.727, 7.608, 8.936], [-5.754, 3.821, 8.941], [-1.959, 7.723, 9.019], [-0.09, 3.505, 10.038], [0.031, 8.773, 9.892], [-3.658, 3.486, 9.897], [-3.806, 6.87, 10.173], [-6.812, 3.903, 10.344], [-0.594, 0.985, 10.453], [-1.804, 8.298, 11.854], [-0.843, 0.82, 12.283], [-3.647, 4.77, 12.14], [-2.95, 1.616, 12.214], [-6.569, 3.485, 12.282], [0.104, 2.775, 12.531], [-4.673, 7.618, 12.478], [-0.713, 5.472, 12.458], [-3.566, 9.329, 12.569], [-4.766, 2.604, 12.559], [-5.63, 5.554, 12.607], [1.192, 4.646, 12.636], [-0.021, 7.489, 12.629], [-1.883, 3.624, 12.612], [-2.68, 6.547, 12.737], [-2.762, 1.695, 14.542], [-3.725, 4.593, 14.507], [-6.618, 3.637, 14.53], [-4.675, 7.472, 14.609], [-0.827, 5.523, 14.564], [0.13, 2.67, 14.607], [-1.8, 8.435, 14.625], [2.06, 6.526, 14.6], [-3.735, 9.424, 14.81], [0.152, 7.463, 14.798], [1.162, 4.692, 14.825], [-5.585, 5.507, 14.823], [-4.681, 2.674, 14.825], [-0.896, 0.659, 14.753], [-1.89, 3.63, 14.831], [-2.748, 6.509, 14.88], [0.124, 2.665, 16.702], [-6.614, 3.64, 16.712], [-3.72, 4.586, 16.737], [-2.746, 1.7, 16.73], [2.059, 6.528, 16.772], [-4.68, 7.475, 16.753], [-1.792, 8.444, 16.766], [-0.831, 5.538, 16.735], [-5.645, 5.55, 18.26], [-4.677, 2.673, 18.261], [-1.797, 3.628, 18.257], [-0.83, 0.75, 18.261], [-3.718, 9.405, 18.27], [-2.757, 6.509, 18.27], [0.13, 7.477, 18.271], [1.086, 4.59, 18.267], [0.12, 2.668, 20.124], [-6.61, 3.627, 20.118], [-3.709, 4.596, 20.113], [-2.749, 1.71, 20.118], [2.06, 6.52, 20.118], [-4.668, 7.482, 20.12], [-1.804, 8.436, 20.134], [-0.842, 5.556, 20.12], [-5.635, 5.553, 20.458], [-4.676, 2.677, 20.46], [-1.8, 3.635, 20.463], [-0.835, 0.742, 20.463], [-3.724, 9.405, 20.471], [-2.76, 6.509, 20.472], [0.134, 7.476, 20.467], [1.093, 4.597, 20.463], [0.129, 2.67, 22.397], [-6.603, 3.631, 22.4], [-3.718, 4.593, 22.398], [-2.758, 1.707, 22.4], [2.05, 6.518, 22.404], [-4.679, 7.479, 22.403], [-1.794, 8.44, 22.409], [-0.833, 5.556, 22.401], [-5.64, 5.554, 22.741], [-4.678, 2.674, 22.746], [-1.797, 3.632, 22.742], [-0.833, 0.746, 22.747], [-3.721, 9.403, 22.748], [-2.759, 6.513, 22.749], [0.131, 7.478, 22.748], [1.091, 4.594, 22.744], [0.126, 2.673, 24.593], [-6.604, 3.625, 24.599], [-3.715, 4.591, 24.598], [-2.761, 1.707, 24.6], [2.051, 6.515, 24.607], [-4.678, 7.484, 24.6], [-1.796, 8.442, 24.608], [-0.831, 5.558, 24.6], [-5.635, 5.553, 26.087], [-4.685, 2.67, 26.145], [-1.798, 3.634, 26.119], [-0.832, 0.737, 26.119], [-3.714, 9.401, 26.158], [-2.761, 6.526, 26.134], [0.125, 7.479, 26.13], [1.095, 4.597, 26.13]]}}], "notes_on_the_results": {"notes": ["the chemical potentials given are in the middle of the range that the two crystals allow; the search could add or remove atoms at those, as if from a reservoir, and the interface energy includes what that gained; had the two crystals been their only source, with pure elements left over, the same cells would give about 2.5 J/m², or less if those elements reacted in turn"]}, "run_times": ["structure search with the learned potential PET-MAD, 2 runs (172 to 210 atoms): 796 to 1,002 s each on 16 vCPUs (AMD EPYC, Intel Xeon).", "r²SCAN relaxation in our DFT code (210 atoms): 647 s on 16 vCPUs (AMD EPYC).", "r²SCAN single point in our DFT code (210 atoms): 363 s on 60 vCPUs (AMD EPYC)."]}